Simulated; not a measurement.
{"material": "amorphous SiO₂/largely crystalline HfO₂ with an oxide layer of 50% Al and 50% Ca", "family": "dipole layers between amorphous silica and largely crystalline hafnia", "design": {"dopant": "Ca", "codopant": "Al", "share": 50}, "added_cations_1e14_per_cm2": {"Al": 3.63, "Ca": 3.63}, "method": "Learned potentials made this structure. NEP89 quenched the two films, and PET-MAD relaxed them, and then, with every mass set to 25 u, melted the middle of the stack at 5000 K, held it at 3200 K for 4.5 ps, cooled it to 1400 K in 9 ps and then to 100 K, and relaxed it. r²SCAN at 500 eV (PAW, Γ point, dipole correction) then relaxed it for up to 12 steps, towards 0.12 eV/Å. Atoms tagged 0 stayed where the potentials put them, and those tagged 2 moved as one body. The undoped stacks' and crystalline oxides' values were calculated beforehand in the DFT code, with the same PAW files. A threshold shift is the vacuum step of a blank, which is the same stack with a layer of HfO₂, less this stack's.", "check_against_measurements": "This method missed its check: for six elements, differences between mean shifts were 0.32 V off, where 0.25 was allowed and predicting no change gives 0.44. That supports a large change's direction, and not its size. The other quantities are unchecked. Measured with Al alone, in other stacks: +40 mV for each 10¹⁴/cm² (Suarez-Segovia et al., IEEE Electron Device Letters), and +0.12 V for 0.56 nm of its oxide (Zheng et al., IEEE Transactions on Electron Devices, 2022). No measured shift was compared for Ca.", "limits": "There is no silicon channel, gate metal or fixed charge, and the layer was put at the interface by hand. The potentials have no explicit long-range electrostatics. PET-MAD's energies favour large dipoles more than r²SCAN's do, so it probably exaggerates differences between layers. The slab's free faces can set its gap. The melt's height is fixed by an assumed volume for each oxide, which the added thickness mostly repeats.", "note": "This is one small glass. Its step scatters from glass to glass by 0.6 to 1.2 V, depending on the layer, so only the mean of many is a prediction. A state's shares are as the DFT code divides it among the atoms, and another division would give other shares.", "zero_of_the_shifts": "The blank only adds HfO₂ to HfO₂, which should shift nothing, yet its vacuum step lies 0.26 ± 0.05 V from that of the stack with no layer, for an unknown cause. So the zero of these shifts is unsure by about that much, and those from the blank were mostly more negative than the measured ones.", "threshold_shift_of_all_cells_V": {"mean": -0.407, "standard_error": 0.08, "cells": 128, "mean_from_the_stack_with_no_layer": -0.143}, "r2SCAN": {"vacuum_step_hafnia_less_silica_eV": -1.039, "slab_gap_eV": 3.932, "highest_filled_state_shares": {"Si": 0.01, "O": 0.93, "Hf": 0.05, "Ca": 0.01, "Al": 0.0}, "lowest_empty_state_shares": {"Si": 0.0, "O": 0.39, "Hf": 0.61, "Ca": 0.0, "Al": 0.0}, "threshold_shift_V": -0.566, "largest_force_left_eV_per_angstrom": 0.064, "dopants": {"Al": {"effective_coordination_number": 3.9, "oxygen_bond_angstrom": 1.76, "share_of_its_oxygens_on_Si": 0.53, "share_of_its_oxygens_on_Hf": 0.4}, "Ca": {"effective_coordination_number": 4.68, "oxygen_bond_angstrom": 2.347, "share_of_its_oxygens_on_Si": 0.65, "share_of_its_oxygens_on_Hf": 0.35}}, "Si_O_Si_bridges": 42, "oxygens_on_one_Si": 12, "O_O_bonds": 0}, "structure_from_the_learned_potentials": {"cell_angstrom": [10.5, 10.5, 29.0], "elements": "Si Si O O Si O O Si O Si Si Si O O O O Si Si O O O O Si O O O O O Si O Si O O O O O Si O Si O Si O O O O O O O O O Si O Si Si Si Si O Si O O O O O Si Si O O O O O O Si O Hf O Hf O O O O O O O O O Hf O Hf Hf O O O O O O Hf Hf O Hf Hf O O O O O O Hf Hf O Hf Hf Hf O O Hf O Hf O O Hf O Hf O O Hf Hf O Hf O O O O O O Hf O O O O Hf O Hf O O Ca O Ca O O O O O Ca Al Al O Ca Al O O O Al", "tags": "011000010001101000101101010110100101011010111000000101110001111011010101222121111121211212211212111121122221112122212222222212112221112211221111111111111111111111", "positions_angstrom": [[4.136, 7.156, 6.545], [7.462, 0.419, 11.219], [7.288, 1.873, 10.509], [8.192, 3.64, 8.863], [0.783, 10.255, 6.197], [3.46, 0.611, 9.229], [5.888, 6.121, 8.763], [4.238, 6.237, 11.724], [10.328, 5.417, 8.141], [1.398, 2.364, 6.69], [1.23, 7.497, 6.116], [7.887, 7.152, 14.761], [7.416, 6.79, 11.089], [1.045, 3.868, 6.266], [1.756, 3.725, 9.554], [9.166, 0.664, 9.062], [3.33, 0.616, 7.621], [4.938, 7.411, 9.16], [7.306, 6.768, 16.221], [4.761, 0.127, 7.082], [4.817, 2.267, 13.595], [9.498, 7.415, 14.712], [5.347, 4.935, 7.741], [3.545, 0.435, 12.035], [4.253, 4.158, 8.65], [10.121, 5.856, 18.05], [7.31, 9.97, 7.298], [0.606, 5.653, 12.568], [8.384, 8.012, 10.725], [4.71, 5.647, 6.425], [8.293, 3.143, 10.375], [0.608, 2.029, 8.071], [0.932, 1.259, 5.561], [1.425, 1.309, 10.564], [3.703, 7.352, 8.103], [3.46, 5.162, 10.851], [5.804, 9.42, 7.366], [3.783, 2.632, 10.763], [7.172, 5.594, 12.16], [8.168, 1.87, 6.916], [0.684, 2.511, 9.637], [9.794, 10.191, 6.793], [8.878, 0.609, 12.032], [6.138, 0.329, 12.135], [1.19, 6.875, 10.289], [0.265, 6.257, 5.672], [1.03, 7.616, 7.745], [5.348, 8.243, 6.298], [2.071, 10.156, 7.215], [5.714, 8.797, 8.87], [7.937, 3.423, 7.289], [9.909, 2.92, 10.531], [8.584, 0.428, 7.54], [3.088, 1.19, 10.685], [3.318, 3.917, 9.911], [1.46, 6.848, 12.015], [6.418, 3.913, 7.113], [10.377, 4.962, 6.579], [2.784, 7.264, 5.688], [4.633, 7.449, 10.724], [5.548, 5.549, 12.398], [7.804, 4.243, 11.498], [9.312, 8.366, 11.961], [0.256, 6.779, 8.91], [4.847, 0.756, 13.028], [7.644, 9.463, 10.471], [2.973, 2.084, 6.992], [9.386, 7.65, 9.431], [0.846, 8.879, 5.345], [3.049, 6.785, 12.632], [8.918, 4.305, 6.334], [9.185, 0.888, 13.649], [3.588, 0.277, 23.59], [10.208, 7.275, 22.127], [6.074, 2.026, 21.827], [8.719, 5.761, 19.434], [6.071, 5.524, 21.834], [2.113, 5.266, 17.659], [7.579, 7.561, 18.972], [7.171, 2.29, 18.348], [10.193, 3.82, 16.311], [3.596, 4.537, 15.213], [0.822, 9.023, 21.835], [9.646, 3.757, 19.67], [0.82, 5.526, 21.84], [1.005, 7.35, 17.674], [10.182, 8.985, 17.96], [2.295, 2.026, 23.219], [5.946, 0.375, 18.296], [8.836, 3.774, 23.595], [8.797, 2.03, 21.631], [5.099, 8.972, 18.175], [1.787, 2.065, 17.963], [3.55, 2.032, 21.635], [4.659, 7.174, 19.965], [10.207, 3.775, 22.124], [3.211, 2.079, 19.529], [2.214, 7.299, 19.296], [0.621, 3.851, 17.967], [8.743, 1.819, 19.482], [6.072, 9.024, 21.832], [9.77, 1.546, 17.826], [4.714, 3.767, 19.907], [3.548, 9.023, 21.638], [3.586, 3.775, 23.593], [8.794, 5.524, 21.639], [2.294, 5.524, 23.224], [3.518, 8.979, 19.452], [2.257, 9.317, 17.589], [8.86, 8.968, 19.514], [2.293, 9.024, 23.222], [0.895, 0.236, 18.282], [8.836, 0.278, 23.585], [8.835, 7.275, 23.597], [7.542, 9.023, 23.22], [9.921, 7.323, 20.109], [10.21, 0.275, 22.118], [6.395, 3.774, 23.645], [3.545, 5.524, 21.637], [7.544, 2.026, 23.215], [3.585, 7.274, 23.592], [4.96, 0.276, 22.12], [6.397, 0.277, 23.645], [1.145, 3.773, 23.651], [3.301, 5.483, 19.51], [7.542, 5.524, 23.222], [4.565, 5.415, 17.825], [5.743, 3.687, 17.991], [1.147, 0.276, 23.645], [1.145, 7.277, 23.655], [6.394, 7.276, 23.647], [9.62, 2.379, 13.997], [2.233, 0.229, 19.762], [10.083, 0.252, 19.997], [4.957, 3.775, 22.12], [8.796, 9.021, 21.637], [2.122, 3.828, 19.792], [1.908, 7.066, 15.947], [0.822, 2.027, 21.832], [4.957, 7.273, 22.121], [4.709, 0.277, 20.011], [5.936, 7.043, 17.664], [7.054, 5.127, 18.523], [4.571, 1.933, 17.981], [8.384, 2.349, 16.058], [10.195, 10.191, 14.066], [10.164, 4.584, 14.157], [7.794, 5.838, 13.656], [7.753, 0.733, 14.413], [7.553, 0.057, 19.497], [4.886, 10.236, 14.305], [1.187, 8.327, 12.674], [3.247, 8.779, 15.31], [10.15, 8.531, 13.504], [3.301, 5.866, 16.291], [7.083, 8.437, 14.224], [10.378, 10.023, 10.513], [4.831, 3.45, 14.843], [6.117, 3.439, 16.004], [6.653, 10.361, 16.574], [4.522, 7.225, 16.188], [6.615, 9.98, 14.879]]}, "structure_after_r2SCAN": {"cell_angstrom": [10.5, 10.5, 29.0], "elements": "Si Si O O Si O O Si O Si Si Si O O O O Si Si O O O O Si O O O O O Si O Si O O O O O Si O Si O Si O O O O O O O O O Si O Si Si Si Si O Si O O O O O Si Si O O O O O O Si O Hf O Hf O O O O O O O O O Hf O Hf Hf O O O O O O Hf Hf O Hf Hf O O O O O O Hf Hf O Hf Hf Hf O O Hf O Hf O O Hf O Hf O O Hf Hf O Hf O O O O O O Hf O O O O Hf O Hf O O Ca O Ca O O O O O Ca Al Al O Ca Al O O O Al", "tags": "011000010001101000101101010110100101011010111000000101110001111011010101222121111121211212211212111121122221112122212222222212112221112211221111111111111111111111", "positions_angstrom": [[4.136, 7.156, 6.545], [7.399, 0.244, 11.002], [7.217, 1.734, 10.362], [8.192, 3.64, 8.863], [0.783, 10.255, 6.197], [3.46, 0.611, 9.229], [5.888, 6.121, 8.763], [4.238, 6.19, 11.693], [10.328, 5.417, 8.141], [1.398, 2.364, 6.69], [1.23, 7.497, 6.116], [7.822, 6.891, 14.638], [7.453, 6.612, 11.022], [1.045, 3.868, 6.266], [1.72, 3.707, 9.552], [9.166, 0.664, 9.062], [3.33, 0.616, 7.621], [4.938, 7.411, 9.16], [7.118, 6.476, 16.011], [4.761, 0.127, 7.082], [4.786, 1.915, 13.353], [9.419, 7.234, 14.702], [5.347, 4.935, 7.741], [3.406, 0.219, 11.894], [4.253, 4.158, 8.65], [9.882, 5.401, 17.676], [7.31, 9.97, 7.298], [0.649, 5.48, 12.44], [8.391, 7.858, 10.67], [4.71, 5.647, 6.425], [8.24, 3.003, 10.324], [0.608, 2.029, 8.071], [0.932, 1.259, 5.561], [1.359, 1.263, 10.527], [3.703, 7.352, 8.103], [3.407, 5.159, 10.817], [5.804, 9.42, 7.366], [3.696, 2.602, 10.783], [7.147, 5.428, 12.085], [8.168, 1.87, 6.916], [0.642, 2.492, 9.636], [9.794, 10.191, 6.793], [8.798, 0.408, 11.838], [6.011, 0.053, 11.798], [1.185, 6.937, 10.299], [0.265, 6.257, 5.672], [1.03, 7.616, 7.745], [5.348, 8.243, 6.298], [2.071, 10.156, 7.215], [5.714, 8.797, 8.87], [7.937, 3.423, 7.289], [9.859, 2.858, 10.534], [8.584, 0.428, 7.54], [3.009, 1.154, 10.659], [3.287, 3.891, 9.897], [1.442, 6.752, 12.01], [6.418, 3.913, 7.113], [10.377, 4.962, 6.579], [2.784, 7.264, 5.688], [4.64, 7.424, 10.727], [5.529, 5.46, 12.342], [7.68, 4.041, 11.453], [9.354, 8.201, 11.882], [0.256, 6.779, 8.91], [4.782, 0.416, 12.795], [7.683, 9.28, 10.312], [2.973, 2.084, 6.992], [9.375, 7.576, 9.363], [0.846, 8.879, 5.345], [3.066, 6.757, 12.627], [8.918, 4.305, 6.334], [9.008, 0.679, 13.452], [3.351, -0.2, 23.176], [9.971, 6.798, 21.713], [5.837, 1.548, 21.413], [8.488, 5.316, 19.052], [5.835, 5.048, 21.42], [1.868, 4.793, 17.286], [7.324, 7.101, 18.667], [6.941, 1.86, 18.006], [9.981, 3.432, 15.989], [3.352, 4.116, 14.817], [0.586, 8.546, 21.42], [9.426, 3.295, 19.311], [0.584, 5.049, 21.426], [0.747, 6.901, 17.258], [9.922, 8.537, 17.544], [2.058, 1.549, 22.805], [5.734, -0.057, 17.943], [8.6, 3.297, 23.181], [8.56, 1.554, 21.217], [4.862, 8.553, 17.799], [1.578, 1.59, 17.56], [3.313, 1.555, 21.221], [4.44, 6.685, 19.505], [9.971, 3.298, 21.71], [2.987, 1.592, 19.117], [1.967, 6.823, 18.901], [0.394, 3.366, 17.641], [8.522, 1.352, 19.096], [5.836, 8.547, 21.418], [9.557, 1.147, 17.442], [4.467, 3.288, 19.525], [3.312, 8.546, 21.224], [3.349, 3.298, 23.179], [8.558, 5.047, 21.224], [2.057, 5.047, 22.81], [3.243, 8.521, 19.019], [1.999, 8.819, 17.216], [8.619, 8.504, 19.108], [2.057, 8.546, 22.808], [0.653, -0.228, 17.863], [8.6, -0.199, 23.171], [8.598, 6.798, 23.183], [7.306, 8.546, 22.806], [9.704, 6.876, 19.698], [9.974, -0.202, 21.704], [6.158, 3.297, 23.231], [3.308, 5.047, 21.223], [7.308, 1.549, 22.801], [3.348, 6.797, 23.178], [4.724, -0.201, 21.706], [6.161, -0.2, 23.231], [0.908, 3.296, 23.237], [3.03, 5.013, 19.114], [7.306, 5.047, 22.808], [4.294, 4.93, 17.444], [5.512, 3.254, 17.671], [0.911, -0.201, 23.231], [0.908, 6.8, 23.24], [6.158, 6.798, 23.233], [9.384, 2.187, 13.724], [1.986, -0.249, 19.349], [9.862, -0.216, 19.58], [4.72, 3.298, 21.706], [8.56, 8.544, 21.223], [1.88, 3.339, 19.412], [1.679, 6.566, 15.557], [0.586, 1.55, 21.418], [4.721, 6.796, 21.707], [4.452, -0.167, 19.608], [5.639, 6.614, 17.389], [6.798, 4.689, 18.188], [4.354, 1.481, 17.569], [8.14, 2.094, 15.77], [10.026, 10.035, 13.967], [10.129, 4.292, 13.937], [7.84, 5.586, 13.546], [7.541, 0.469, 14.124], [7.326, -0.389, 19.142], [4.815, 9.827, 13.995], [1.162, 8.139, 12.85], [3.027, 8.189, 14.666], [10.042, 8.359, 13.493], [3.075, 5.409, 15.949], [7.062, 8.124, 13.936], [10.352, 9.906, 10.41], [4.664, 3.109, 14.546], [5.942, 3.127, 15.691], [6.572, 9.92, 16.292], [4.293, 6.764, 15.844], [6.511, 9.626, 14.607]]}, "run_times": ["melt and quench of 2 cells with the learned potential PET-MAD, 64 runs (162 atoms): 1,917 to 4,628 s each on 4 vCPUs (AMD EPYC, Intel Xeon).", "r²SCAN relaxation, 128 runs (162 atoms): 103 to 1,247 s each on 16 vCPUs (AMD EPYC, Intel Xeon).", "HSE06 single point, 4 runs (162 atoms): 404 to 486 s each on 16 vCPUs (AMD EPYC)."]}